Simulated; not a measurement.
{"material": "I-4 Ti₃Ge(101) on Pnnm NiSb₂(010)", "family": "joints between two conductors", "design": {"substrate": "NiSb2", "film": "Ti3Ge", "fit": 1}, "method": "One abrupt interface between two stoichiometric slabs in vacuum, at 0 K, with the film strained to the substrate. Indices are on the axes of each space group's standard setting. Each crystal was relaxed beforehand in r²SCAN+rVV10 in VASP. The learned potential PET-MAD ranked its faces and endings, and with D3 chose the arrangement, and but for magnetic metals and some other magnets set the film's thinning and inner displacements and each slab's far face, which DFT holds as they are. r²SCAN+rVV10 in our DFT code (PAW, 480 eV, dipole correction) relaxed up to 6 Å on each side of the interface, and the same atoms of each slab alone, for up to three pairs of endings. The values are those of the pair with the highest work of separation less the cost of its two cuts, which is the potential's less what the bare slabs gain in DFT.", "check_against_measurements": {"summary": "The works were compared with published values for 30 pairs. The 6 pairs of solid elements, whose values rest on estimated surface energies, were 0.27 J/m² off (root mean square), but the 24 of a metal on a carbide, nitride or boride, mostly measured as liquid drops and then raised by 28% (the median by which the solid metals' calculated surface energies exceed their liquids' measured surface tensions), were 1.3 J/m² too high on average, and their differences hardly beat predicting none (1.15 against 1.26 J/m²). The work functions of 41 faces, nearly all of elements, were 0.31 eV off, and 0.11 eV too low on average. Works between other compounds, and the distance, are unchecked. About a fifth of the library was added after this comparison: most of its magnets, ordered alloys and semimetals, every crystal of over 24 atoms, and those with Pr, Nd or a noble gas.", "properties": {"work of separation": {"bar": "missed, with an error in a change of 1.18 J/m², against a bar of 0.45 and 1.44 for predicting no change", "least_change_taken_as_resolved": "1.45 J/m²"}, "contact potential": {"bar": "missed, with an error in a change of 0.41 eV, against a bar of 0.30 and 0.82 for predicting no change", "least_change_taken_as_resolved": "0.45 eV"}}}, "warnings": ["Nothing tests how far the two crystals would react in time, or whether this interface could be grown. Other faces, endings or oxygen contents can give very different values."], "caution": "Some of these results are doubtful; see the notes after them.", "substrate": {"formula": "NiSb2", "space_group": "Pnnm", "lattice_lengths_A": [5.172, 6.294, 3.848], "face": "(010)", "cells_in_the_ending": 1, "outer_planes_before_relaxing": "Sb, Ni at 0.9 Å, Sb at 1.8 Å", "on_the_relaxed_bare_face": "each element's outermost atom lies at a depth of 0.0 Å for Sb and 1.1 Å for Ni", "bare_work_function_eV": 4.69}, "film": {"formula": "Ti3Ge", "space_group": "I-4", "lattice_lengths_A": [10.184, 10.184, 5.129], "face": "(101)", "cells_in_the_ending": 1, "outer_planes_before_relaxing": "Ti₂, TiGe at 0.8 Å, Ti₂Ge at 1.3 Å, Ti at 1.8 Å", "on_the_relaxed_bare_face": "each element's outermost atom lies at a depth of 0.0 Å for Ti and 0.3 Å for Ge", "note": "The lattice lengths are the unstrained crystal's, and the bare levels the strained film's.", "bare_work_function_eV": 3.73}, "fit": "2 cells of Ti₃Ge(101) on 6 of NiSb₂(010), with [010] along [100], in 119.4 Å² and 168 atoms; the film is strained by +1.6% and +1.2% in the plane and −0.8% along its normal", "values": {"work_of_separation_J_per_m2": 2.6, "shortest_distance_across_A": 2.48, "contact_potential_eV": -0.96}, "standard_errors": {}, "definitions": {"work_of_separation_J_per_m2": "The energy to part the interface into two relaxed slabs, with the film still strained.", "shortest_distance_across_A": "The shortest distance between an atom of the substrate and one of the film.", "contact_potential_eV": "The film's work function less the substrate's, on the bare faces that join."}, "search": ["the learned potential PET-MAD, with D3's dispersion, relaxed 48 placings of 3 pairs of endings, and has a work of separation of 2.75 J/m² for this one", "NiSb₂ ends, before relaxing and in one cell of its face, in Sb, Ni at 0.9 Å, Sb at 1.8 Å", "Ti₃Ge ends, before relaxing and in one cell of its face, in Ti₂, TiGe at 0.8 Å, Ti₂Ge at 1.3 Å, Ti at 1.8 Å"], "other_endings": ["in the same DFT with Ti₃Ge ending in Ge, Ti₂ at 0.7 Å, Ti₃ at 1.2 Å, TiGe at 1.8 Å, which ranks 0.10 J/m² behind: contact potential −0.62 eV and work of separation 2.56 J/m², with a bare work function of 4.07 eV for Ti₃Ge and Ge–Ni nearest across (its joined cell's furthest atom, of Sb, moved 1.67 Å; less sure, for a rearranged joined cell and the start of a reaction or of mixing)", "in the same DFT with Ti₃Ge ending in Ti, TiGe at 0.6 Å, Ti₂Ge at 1.1 Å, Ti at 1.6 Å (the cut goes through a plane of Ti₂, and leaves it partly filled, with Ti), which ranks 0.26 J/m² behind: contact potential −1.02 eV and work of separation 2.36 J/m², with a bare work function of 3.67 eV for Ti₃Ge and Ge–Ni nearest across (its joined cell's furthest atom, of Sb, moved 2.77 Å; less sure, for a rearranged joined cell)"], "bonding": "shortest distance across 2.48 Å (Ge–Ni, the film's atom first); contacts within 1.17 times their covalent radii and 0.7 Å of both atoms' shortest: Ge–Ni 3.3 per nm² at 2.48–2.81 Å, Ti–Sb 23.4 per nm² at 2.63–3.41 Å, Ti–Ni 10.0 per nm² at 2.65–3.19 Å, Ge–Sb 1.7 per nm² at 2.79–3.00 Å", "structure": {"cell_A": [[0.0, 10.344, 0.0], [-11.544, 0.0, 0.0], [0.0, 0.0, 38.4]], "symbols": "Sb Ni Sb Sb Ni Sb Sb Ni Sb Sb Ni Sb Sb Ni Sb Sb Ni Sb Sb Ni Sb Sb Ni Sb Sb Ni Sb Sb Ni Sb Sb Ni Sb Sb Ni Sb Sb Ni Sb Sb Ni Sb Sb Ni Sb Sb Ni Sb Sb Ni Sb Sb Ni Sb Sb Ni Sb Sb Ni Sb Sb Ni Sb Sb Ni Sb Sb Ni Sb Sb Ni Sb Ge Ti Ti Ti Ti Ti Ti Ge Ti Ti Ti Ge Ge Ti Ti Ti Ge Ti Ti Ti Ti Ti Ti Ge Ti Ti Ti Ge Ge Ti Ti Ti Ge Ti Ti Ti Ti Ti Ti Ge Ti Ti Ti Ge Ge Ti Ti Ti Ge Ti Ti Ti Ti Ti Ti Ge Ti Ti Ti Ge Ge Ti Ti Ti Ge Ti Ti Ti Ti Ti Ti Ge Ti Ti Ti Ge Ge Ti Ti Ti Ge Ti Ti Ti Ti Ti Ti Ge Ti Ti Ti Ge Ge Ti Ti Ti", "substrate_atoms": 72, "positions_from_the_learned_potential_A": [[-7.7, 3.72, 6.62], [-5.77, 2.54, 7.73], [-7.7, 0.97, 8.26], [-5.77, 3.74, 9.85], [-7.7, 0.01, 10.7], [-5.77, 1.45, 11.57], [-7.68, 4.09, 12.96], [-5.79, 2.61, 13.82], [-7.63, 1.14, 14.62], [-5.86, 3.54, 16.23], [-7.25, 0.06, 17.08], [-3.21, 3.02, 18.1], [-7.7, 8.89, 6.62], [-5.77, 7.71, 7.73], [-7.7, 6.14, 8.26], [-5.77, 8.91, 9.85], [-7.7, 5.18, 10.7], [-5.77, 6.62, 11.57], [-7.67, 9.18, 12.89], [-5.76, 7.83, 13.83], [-7.63, 6.35, 14.78], [-5.52, 8.99, 16.08], [-7.69, 5.12, 17.1], [-5.8, 6.55, 18.23], [-3.85, 3.72, 6.62], [-1.93, 2.54, 7.73], [-3.85, 0.97, 8.26], [-1.92, 3.74, 9.85], [-3.85, 0.01, 10.7], [-1.92, 1.45, 11.57], [-3.86, 3.86, 12.83], [-1.93, 2.56, 13.86], [-3.89, 1.21, 14.9], [-1.76, 3.93, 15.93], [-4.99, 1.36, 17.5], [-0.25, 2.04, 18.64], [-3.85, 8.89, 6.62], [-1.93, 7.71, 7.73], [-3.85, 6.14, 8.26], [-1.92, 8.91, 9.85], [-3.85, 5.18, 10.7], [-1.92, 6.62, 11.57], [-3.78, 9.27, 13.05], [-1.99, 7.64, 13.86], [-4.04, 6.17, 14.45], [-2.11, 9.95, 17.01], [-3.94, 5.19, 16.75], [-2.21, 7.11, 16.58], [-0.0, 3.72, 6.62], [-9.62, 2.54, 7.73], [-0.0, 0.97, 8.26], [-9.62, 3.74, 9.85], [-0.0, 0.01, 10.7], [-9.62, 1.45, 11.57], [-0.01, 3.98, 12.89], [-9.62, 2.61, 13.81], [-11.54, 1.15, 14.82], [-9.73, 4.17, 15.88], [-11.15, 0.04, 17.32], [-9.13, 1.66, 17.14], [-0.0, 8.89, 6.62], [-9.62, 7.71, 7.73], [-0.0, 6.14, 8.26], [-9.62, 8.91, 9.85], [-0.0, 5.18, 10.7], [-9.62, 6.62, 11.57], [-0.05, 9.22, 13.05], [-9.54, 7.83, 13.86], [-11.44, 6.39, 14.56], [-9.31, 8.98, 16.18], [-0.09, 5.59, 17.01], [-9.46, 6.78, 17.86], [-3.93, 7.25, 31.78], [-7.17, 1.68, 31.18], [-5.54, 9.16, 30.93], [-8.52, 4.36, 30.89], [-6.03, 6.14, 30.67], [-9.23, 10.04, 30.65], [-10.14, 6.78, 30.11], [-7.73, 7.98, 30.06], [-0.59, 8.55, 29.29], [-3.29, 7.39, 29.14], [-6.98, 0.2, 28.98], [-4.42, 9.8, 28.75], [-4.97, 5.45, 28.52], [-7.82, 5.75, 28.47], [-5.97, 7.86, 27.96], [-8.96, 8.68, 27.75], [-7.25, 2.03, 27.15], [-10.51, 6.55, 26.91], [-9.02, 3.89, 26.56], [-6.02, 4.31, 26.46], [-3.73, 6.11, 26.31], [-6.96, 9.83, 26.08], [-7.75, 6.72, 25.87], [-5.34, 7.96, 25.3], [-9.72, 8.46, 24.9], [-0.9, 7.29, 24.63], [-10.32, 5.34, 24.41], [-7.75, 4.57, 24.36], [-8.44, 0.25, 24.01], [-5.46, 5.7, 23.9], [-3.57, 7.88, 23.32], [-6.6, 8.71, 23.12], [-10.7, 7.23, 22.75], [-8.15, 6.5, 22.4], [-6.71, 3.87, 22.08], [-9.42, 9.47, 21.93], [-7.17, 0.95, 21.72], [-4.67, 9.8, 21.43], [-5.39, 6.74, 21.26], [-2.99, 7.99, 20.65], [-7.36, 8.43, 20.35], [-10.17, 7.21, 20.36], [-7.91, 5.43, 19.85], [-5.42, 4.42, 19.98], [-6.23, 0.25, 19.32], [-8.92, 0.5, 19.5], [-1.11, 7.91, 18.9], [-4.32, 8.88, 18.6], [-9.7, 2.08, 31.78], [-1.4, 6.85, 31.18], [-11.31, 3.99, 30.93], [-2.74, 9.53, 30.89], [-0.25, 0.97, 30.67], [-3.46, 4.87, 30.65], [-4.37, 1.6, 30.11], [-1.96, 2.81, 30.06], [-6.37, 3.38, 29.29], [-9.06, 2.22, 29.14], [-1.21, 5.37, 28.98], [-10.19, 4.63, 28.75], [-10.74, 0.27, 28.52], [-2.05, 0.58, 28.47], [-0.2, 2.69, 27.96], [-3.19, 3.51, 27.75], [-1.48, 7.2, 27.15], [-4.73, 1.38, 26.91], [-3.25, 9.06, 26.56], [-0.25, 9.48, 26.46], [-9.5, 0.94, 26.31], [-1.18, 4.66, 26.08], [-1.98, 1.55, 25.87], [-11.11, 2.79, 25.3], [-3.95, 3.29, 24.9], [-6.67, 2.12, 24.63], [-4.55, 0.17, 24.41], [-1.98, 9.74, 24.36], [-2.69, 5.44, 24.03], [-11.23, 0.5, 23.93], [-9.33, 2.69, 23.37], [-0.88, 3.55, 23.2], [-4.91, 2.01, 22.7], [-2.4, 1.28, 22.4], [-0.94, 9.06, 21.99], [-3.73, 4.33, 21.98], [-1.43, 6.14, 21.74], [-10.44, 4.66, 21.53], [-11.18, 1.54, 21.39], [-8.76, 2.86, 20.76], [-1.7, 3.37, 20.55], [-4.5, 1.99, 20.23], [-2.15, 0.28, 19.77], [-11.11, 9.65, 19.84], [-0.46, 5.41, 19.42], [-3.13, 5.7, 19.21], [-7.05, 2.71, 18.78], [-9.92, 3.96, 18.69]], "relaxed_positions_A": [[-7.7, 3.72, 6.62], [-5.77, 2.54, 7.73], [-7.7, 0.97, 8.26], [-5.77, 3.74, 9.85], [-7.7, 0.01, 10.7], [-5.77, 1.45, 11.57], [-7.66, 4.12, 12.98], [-5.78, 2.62, 13.82], [-7.6, 1.14, 14.61], [-5.83, 3.5, 16.26], [-7.23, 0.06, 17.08], [-3.18, 3.06, 18.13], [-7.7, 8.89, 6.62], [-5.77, 7.71, 7.73], [-7.7, 6.14, 8.26], [-5.77, 8.91, 9.85], [-7.7, 5.18, 10.7], [-5.77, 6.62, 11.57], [-7.65, 9.18, 12.9], [-5.74, 7.84, 13.83], [-7.61, 6.37, 14.81], [-5.47, 9.03, 16.07], [-7.65, 5.13, 17.14], [-5.8, 6.56, 18.31], [-3.85, 3.72, 6.62], [-1.93, 2.54, 7.73], [-3.85, 0.97, 8.26], [-1.92, 3.74, 9.85], [-3.85, 0.01, 10.7], [-1.92, 1.45, 11.57], [-3.86, 3.89, 12.83], [-1.91, 2.58, 13.83], [-3.87, 1.23, 14.89], [-1.74, 3.9, 15.92], [-4.92, 1.3, 17.55], [-0.22, 1.95, 18.71], [-3.85, 8.89, 6.62], [-1.93, 7.71, 7.73], [-3.85, 6.14, 8.26], [-1.92, 8.91, 9.85], [-3.85, 5.18, 10.7], [-1.92, 6.62, 11.57], [-3.77, 9.29, 13.06], [-1.98, 7.65, 13.85], [-4.0, 6.18, 14.48], [-2.1, 9.95, 17.08], [-3.95, 5.18, 16.79], [-2.22, 7.07, 16.64], [-0.0, 3.72, 6.62], [-9.62, 2.54, 7.73], [-0.0, 0.97, 8.26], [-9.62, 3.74, 9.85], [-0.0, 0.01, 10.7], [-9.62, 1.45, 11.57], [0.01, 4.01, 12.91], [-9.59, 2.63, 13.81], [-11.52, 1.18, 14.81], [-9.69, 4.18, 15.9], [-11.11, 0.07, 17.23], [-9.12, 1.66, 17.15], [-0.0, 8.89, 6.62], [-9.62, 7.71, 7.73], [-0.0, 6.14, 8.26], [-9.62, 8.91, 9.85], [-0.0, 5.18, 10.7], [-9.62, 6.62, 11.57], [-0.05, 9.24, 13.07], [-9.53, 7.82, 13.84], [-11.44, 6.42, 14.58], [-9.3, 8.97, 16.16], [-0.06, 5.58, 16.99], [-9.49, 6.77, 17.88], [-3.98, 7.24, 31.85], [-7.23, 1.67, 31.26], [-5.59, 9.15, 31.0], [-8.57, 4.35, 30.96], [-6.08, 6.13, 30.74], [-9.28, 10.03, 30.72], [-10.2, 6.77, 30.18], [-7.79, 7.97, 30.13], [-0.65, 8.54, 29.36], [-3.34, 7.38, 29.21], [-7.03, 0.19, 29.06], [-4.47, 9.79, 28.83], [-5.02, 5.43, 28.59], [-7.88, 5.74, 28.54], [-6.02, 7.85, 28.03], [-9.02, 8.67, 27.83], [-7.31, 2.01, 27.22], [-10.56, 6.54, 26.98], [-9.08, 3.88, 26.63], [-6.07, 4.3, 26.53], [-3.78, 6.1, 26.38], [-7.01, 9.82, 26.15], [-7.8, 6.71, 25.94], [-5.4, 7.95, 25.37], [-9.77, 8.45, 24.97], [-0.96, 7.28, 24.7], [-10.38, 5.33, 24.48], [-7.81, 4.56, 24.43], [-8.5, 0.26, 24.08], [-5.51, 5.68, 23.96], [-3.62, 7.89, 23.36], [-6.63, 8.72, 23.18], [-10.76, 7.2, 22.79], [-8.17, 6.48, 22.45], [-6.73, 3.86, 22.15], [-9.46, 9.45, 22.01], [-7.24, 0.91, 21.76], [-4.71, 9.8, 21.47], [-5.38, 6.74, 21.32], [-3.0, 8.01, 20.69], [-7.33, 8.46, 20.47], [-10.16, 7.21, 20.39], [-7.93, 5.43, 19.9], [-5.43, 4.41, 20.04], [-6.26, 0.26, 19.36], [-8.95, 0.44, 19.49], [-1.1, 7.89, 18.93], [-4.36, 8.89, 18.63], [-9.76, 2.07, 31.85], [-1.45, 6.84, 31.26], [-11.37, 3.98, 31.0], [-2.8, 9.52, 30.96], [-0.31, 0.96, 30.74], [-3.51, 4.86, 30.72], [-4.43, 1.59, 30.18], [-2.02, 2.8, 30.13], [-6.42, 3.37, 29.36], [-9.11, 2.21, 29.21], [-1.26, 5.36, 29.06], [-10.24, 4.62, 28.83], [-10.8, 0.26, 28.59], [-2.11, 0.57, 28.54], [-0.25, 2.67, 28.03], [-3.25, 3.5, 27.83], [-1.54, 7.19, 27.22], [-4.79, 1.37, 26.98], [-3.31, 9.05, 26.63], [-0.3, 9.47, 26.53], [-9.55, 0.93, 26.38], [-1.24, 4.65, 26.15], [-2.03, 1.54, 25.94], [-11.17, 2.78, 25.37], [-4.0, 3.28, 24.97], [-6.73, 2.11, 24.7], [-4.61, 0.16, 24.48], [-2.04, 9.73, 24.43], [-2.74, 5.45, 24.09], [-11.27, 0.5, 23.98], [-9.38, 2.71, 23.42], [-0.91, 3.57, 23.24], [-4.97, 1.98, 22.74], [-2.43, 1.29, 22.45], [-0.96, 9.07, 22.07], [-3.73, 4.28, 22.04], [-1.5, 6.11, 21.76], [-10.47, 4.65, 21.56], [-11.18, 1.51, 21.45], [-8.77, 2.85, 20.79], [-1.65, 3.37, 20.62], [-4.5, 2.01, 20.25], [-2.22, 0.28, 19.85], [-11.15, 9.62, 19.92], [-0.46, 5.41, 19.44], [-3.14, 5.69, 19.26], [-7.05, 2.72, 18.81], [-9.94, 3.93, 18.7]], "largest_force_eV_per_A": 0.021}, "notes_on_the_results": {"warnings": ["The joined cell has rearranged, moving an atom of Sb in NiSb₂ by 3.1 Å, and another search could end elsewhere."]}, "run_times": ["structure search with the learned potential PET-MAD and D3 (168 atoms): 307 s on 16 vCPUs (Intel Xeon).", "r²SCAN+rVV10 relaxation of a slab in our DFT code, 7 runs (72 to 168 atoms): 153 to 684 s each on 16 vCPUs (AMD EPYC, Intel Xeon).", "r²SCAN+rVV10 single point of a slab in our DFT code, 3 runs (168 atoms): 344 to 817 s each on 60 vCPUs (Intel Xeon).", "r²SCAN+rVV10 single point of a slab in our DFT code, 4 runs (72 to 96 atoms): 98 to 262 s each on 16 vCPUs (AMD EPYC, Intel Xeon)."]}